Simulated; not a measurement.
{"formula": "Ag(C4H4N2)(NO2)", "space_group": "C2/c", "property": "effective masses", "method": {"name": "r²SCAN+rVV10 without spin–orbit coupling or phonons, as the bare bands' conductivity masses, averaged over each edge's carriers at 300 K", "program": "The DFT code and BoltzTraP2 26.3.1"}, "notes": ["A carrier's mass is the harmonic mean over directions.", "The distance to the next band is the least at one k-point, among the states within 0.1 eV of the edge.", "Coordinates of k are in the reciprocal axes of the conventional cell.", "The remaining notes are on the crystal's structure and ground state.", "Another structure of this formula may hold other molecules, as an isomer does, and then isn't a form of the same compound.", "r²SCAN+rVV10 puts Cu's and Ag's filled d levels too high, so such a compound's gap is typically 0.6 to 1.1 eV too narrow, and can close."], "caution": "Some of these results are doubtful; see the notes after them.", "values": {"electron_mass_mₑ": 1.6, "electron_masses_by_direction_mₑ": {"at 2° from a": 1.2, "along b": 1.8, "at 2° from the normal to the ab plane": 1.9}, "electron_density_of_states_mass_mₑ": 1.5, "effective_density_of_conduction_states_at_300_K_per_cm3": 4.4e+19, "conduction_bottom_at": "zone-boundary point k = (1, 0, 0)", "distance_to_the_next_conduction_band_eV": 0.54, "hole_mass_mₑ": 2.4, "hole_masses_by_direction_mₑ": {"along c": 0.99, "along b": 5.7, "normal to the bc plane": 14}, "hole_density_of_states_mass_mₑ": 3.7, "effective_density_of_valence_states_at_300_K_per_cm3": 1.8e+20, "valence_top_at": "zone-boundary point k = (1, 0, 0)", "distance_to_the_next_valence_band_eV": 0.04}, "structure": {"cell": {"a": 12.072, "b": 7.891, "c": 6.026, "beta": 96.54}, "sites": [["Ag", "4e", 0, 0.035, 0.25], ["C", "8f", 0.1676, 0.335, 0.3814], ["C", "8f", 0.242, 0.0815, 0.5049], ["O", "8f", 0.0736, 0.2503, 0.8648], ["N", "4e", 0, 0.6651, 0.25], ["N", "8f", 0.1598, 0.1663, 0.3865], ["H", "8f", 0.101, 0.4051, 0.2865], ["H", "8f", 0.2359, 0.0554, 0.0088]], "relaxed_in": "r²SCAN+rVV10", "starting_structure": "a measured one from the Crystallography Open Database"}, "ground_state": {"method": "r²SCAN+rVV10", "program": "dft", "energy_above_hull_meV_per_atom": 469, "magnetic_order": "none"}, "notes_on_the_results": {"notes": ["The gap of these bands, 1.69 eV, is well under HSE06's with spin–orbit coupling, 2.88, so their edges may be other states than the real ones, or have other shapes.", "The remaining notes are on the crystal's structure and ground state.", "Its volume ends 7% smaller than in the measured structure from which it began.", "Another structure of this formula, a measured one (COD 7201960) in space group Pca2_1, lies 219 meV per atom below the crystal."], "on_the_method": {"known_error": "These bands' gap is far from HSE06's, which our tests don't cover, and a light band's mass can then be off by a factor of two or more."}}, "run_times": {"this_property": ["r²SCAN+rVV10 single point with band energies, 5 runs (28 atoms, 32 k-points): from 9 s (bands at 57 k-points) to 18 s (bands at 320 k-points) on 16 vCPUs (AMD EPYC), summing to 71 s.", "BoltzTraP2, band interpolation and Boltzmann transport (28 atoms, 6 bands, 576 irreducible k-points): 6 s on 4 vCPUs (Intel Xeon).", "Together these used 19 vCPU-minutes."]}}